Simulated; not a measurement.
{"material": "amorphous B₀.₇La₀.₃O₁.₅ on monolayer WSe₂", "family": "amorphous insulators on monolayer channels", "design": {"channel": "WSe2", "host": "B", "guest": "La", "share": 0.3, "nitrogen": 0}, "what": "one periodic stack of amorphous B₀.₇La₀.₃O₁.₅ and monolayer WSe₂, with two interfaces", "formula": "La16W12B38H8O85Se24", "method": "A stack is periodic, with one perfect trigonal prismatic sheet of 12 formula units between the two faces of a film of the insulator. The film was melted and quenched alone by the learned potential PET-MAD, with every mass set to 25 u, and four hydrogens on each face, which extra anions balance (two H₂O in an oxide). Restraints kept it within 21 Å, the anions apart, and each hydrogen on an anion near its face. That potential, with D3's dispersion, laid the sheet on the film and set the stack's height. Then r²SCAN+rVV10 relaxed its atoms for up to about eight steps at Γ, and r²SCAN at one other k-point lined up the sheet and the film's middle by the potentials at their atoms. The insulator's edges are medians over 6 cells of the glass alone, which PET-MAD quenched and r²SCAN relaxed. They are from PBE0 with 1/ε∞ of exact exchange, in one snapshot of PET-MAD's zero-point and 300 K vibrations. The sheet is cut from the 2H crystal, as r²SCAN+rVV10 relaxes that. Its edges are the free sheet's in HSE06, each moved as spin–orbit coupling moves r²SCAN's. The code is our DFT code, but for the crystal, the spin–orbit shifts and the glass's ε∞, which are VASP's.", "check_against_measurements": {"summary": "This method failed its check, against 20 barriers for holes by photoemission on MoS₂ and WS₂ of one or more layers. A change of insulator was 1.31 eV off (root mean square), where 0.5 was allowed and predicting no change gives 1.28. The values were 1.0 eV off, and the worst, one each of TiO₂ and ZnO, 2.5 eV. Three changes of channel on silica were 0.95 eV off, against 0.57. Six conduction edges by internal photoemission were from 0.4 eV too low to 1.4 eV too high. These figures are from before hydrogen was tethered to the anions in the melt. The channel's gap, which the barrier for electrons subtracts, is unchecked, as are the density, the permittivity and the bonds.", "properties": {}}, "caveats": ["The barriers rest on the dipoles of the film's faces, which the potential and the assumed amount of hydrogen set, and the standard errors leave that out. The potential feels no long-range field, and nothing keeps a film unpolarised. So a stack's barriers are for the film's middle, between faces whose own can differ by 2 eV. An insulator that is grown on a sheet may meet it quite differently, and its screening of the sheet's gap isn't included.", "A stack has a gap if r²SCAN gives it over 0.3 eV at its one k-point. The others are averaged in, and the mean is unsound if they are the majority.", "By our own rule, a cell is partly crystallised if its cations' strongest Bragg peak is over half a perfect crystal's. Glassy ones have 0.15 to 0.4 of it, and some lie between.", "The hybrid's gaps of these glasses can miss those of real films by about 2 eV either way. Silica's is 9.9 eV against a measured 8.9 (Afanas'ev and Stesmans, 2000).", "The quick quench leaves defects in some films, such as molecules of water, or silicon with under four anions."], "this_stack": {"electron_barrier_ev": 2.966, "hole_barrier_ev": 2.866, "r2scan_gap_at_one_k_point_ev": 2.283}, "mean_of_all_stacks": {"electron_barrier_ev": 2.69, "hole_barrier_ev": 3.142, "percent_with_a_gap": 100.0}, "partly_crystallised": false, "strongest_bragg_peak_of_the_cations": 0.152, "closest_pair_across_without_hydrogen": {"atoms": "Se–O", "angstrom": 3.17}, "hydrogens_on_no_anion": 0, "oxygens_with_two_or_more_hydrogens": 1, "quench_ps": 15.6, "structure_from_learned_potential": {"lattice_angstrom": [[11.424, 0.0, 0.0], [-5.712, 9.894, 0.0], [0.0, 0.0, 26.57]], "sites_fractional": [["W", 0.1758, 0.6658, 0.0578], ["Se", 0.8419, 0.332, 0.9955], ["Se", 0.8419, 0.3326, 0.1205], ["W", 0.3419, 0.9985, 0.0578], ["Se", 0.0089, 0.6653, 0.9951], ["Se", 0.0094, 0.6667, 0.1199], ["W", 0.1748, 0.1647, 0.058], ["Se", 0.8417, 0.8323, 0.9951], ["Se", 0.8434, 0.8327, 0.1197], ["W", 0.3421, 0.4999, 0.0583], ["Se", 0.0089, 0.166, 0.9953], ["Se", 0.0087, 0.1653, 0.1205], ["W", 0.5086, 0.832, 0.0583], ["Se", 0.1757, 0.499, 0.9954], ["Se", 0.1752, 0.4994, 0.1206], ["W", 0.5086, 0.3323, 0.0584], ["Se", 0.1761, 0.9995, 0.9948], ["Se", 0.1756, 0.9984, 0.1202], ["W", 0.675, 0.6662, 0.0579], ["Se", 0.3419, 0.3323, 0.9963], ["Se", 0.3413, 0.3321, 0.1208], ["W", 0.8424, 0.9992, 0.0578], ["Se", 0.5083, 0.6657, 0.9954], ["Se", 0.5088, 0.6658, 0.121], ["W", 0.6752, 0.1655, 0.0582], ["Se", 0.3427, 0.8323, 0.9953], ["Se", 0.3419, 0.8321, 0.1205], ["W", 0.842, 0.4991, 0.0578], ["Se", 0.509, 0.166, 0.9956], ["Se", 0.5081, 0.1653, 0.1207], ["W", 0.0095, 0.8331, 0.0573], ["Se", 0.675, 0.4988, 0.9956], ["Se", 0.6751, 0.4997, 0.1203], ["W", 0.0088, 0.3325, 0.0581], ["Se", 0.675, 0.9988, 0.9955], ["Se", 0.6759, 0.9989, 0.1208], ["La", 0.849, 0.3548, 0.3765], ["O", 0.177, 0.8087, 0.5804], ["O", 0.1357, 0.4366, 0.2524], ["B", 0.7803, 0.7413, 0.7225], ["B", 0.3676, 0.3185, 0.3782], ["O", 0.6017, 0.6193, 0.5805], ["O", 0.1703, 0.7803, 0.6947], ["O", 0.8516, 0.1717, 0.5353], ["O", 0.9629, 0.861, 0.5094], ["B", 0.8063, 0.6068, 0.7841], ["O", 0.5142, 0.8808, 0.2418], ["O", 0.5368, 0.1517, 0.5797], ["O", 0.4024, 0.2975, 0.6435], ["B", 0.0534, 0.2737, 0.4016], ["O", 0.8675, 0.2101, 0.7467], ["B", 0.5174, 0.8182, 0.5196], ["B", 0.1199, 0.4851, 0.4421], ["O", 0.214, 0.4568, 0.7974], ["O", 0.076, 0.9403, 0.3455], ["B", 0.8631, 0.4603, 0.2658], ["B", 0.3815, 0.7995, 0.2434], ["O", 0.0724, 0.9294, 0.611], ["O", 0.1795, 0.5711, 0.7072], ["O", 0.9738, 0.2042, 0.2504], ["B", 0.649, 0.4384, 0.4668], ["O", 0.2501, 0.519, 0.4489], ["O", 0.2916, 0.8488, 0.246], ["O", 0.4207, 0.3202, 0.7329], ["O", 0.4063, 0.3805, 0.4202], ["O", 0.3555, 0.4537, 0.6852], ["O", 0.2566, 0.6922, 0.632], ["La", 0.9303, 0.6555, 0.464], ["B", 0.8998, 0.4897, 0.5682], ["O", 0.8014, 0.9529, 0.5564], ["O", 0.0766, 0.3535, 0.5494], ["O", 0.1053, 0.6263, 0.2567], ["B", 0.6361, 0.8136, 0.6834], ["O", 0.3745, 0.0897, 0.7236], ["La", 0.5311, 0.6367, 0.4175], ["O", 0.1255, 0.2119, 0.4095], ["B", 0.0017, 0.333, 0.2532], ["La", 0.0942, 0.141, 0.3173], ["O", 0.9342, 0.6241, 0.7913], ["O", 0.0073, 0.2839, 0.356], ["O", 0.5637, 0.2443, 0.7699], ["O", 0.6989, 0.1408, 0.6812], ["B", 0.9463, 0.3096, 0.5389], ["La", 0.1797, 0.4232, 0.6306], ["O", 0.9442, 0.0647, 0.7203], ["B", 0.2778, 0.8076, 0.6078], ["O", 0.0271, 0.3359, 0.4433], ["La", 0.554, 0.0159, 0.7507], ["O", 0.941, 0.4756, 0.6165], ["O", 0.3244, 0.6575, 0.2428], ["B", 0.8452, 0.076, 0.7483], ["O", 0.4854, 0.372, 0.8821], ["B", 0.8843, 0.0675, 0.5337], ["O", 0.3602, 0.0494, 0.4492], ["O", 0.3941, 0.7858, 0.7914], ["O", 0.7289, 0.3961, 0.4418], ["La", 0.4075, 0.6139, 0.7483], ["B", 0.4832, 0.6157, 0.5686], ["O", 0.7381, 0.4575, 0.65], ["O", 0.4871, 0.7419, 0.565], ["B", 0.0569, 0.851, 0.3813], ["O", 0.1593, 0.7131, 0.8063], ["O", 0.7039, 0.132, 0.418], ["O", 0.0656, 0.3557, 0.8629], ["O", 0.0537, 0.5528, 0.4336], ["O", 0.084, 0.8708, 0.7851], ["La", 0.6493, 0.0046, 0.6064], ["O", 0.8347, 0.5225, 0.2267], ["O", 0.8599, 0.5773, 0.5547], ["O", 0.5297, 0.7657, 0.4768], ["O", 0.7778, 0.3387, 0.8101], ["O", 0.782, 0.8482, 0.236], ["B", 0.8338, 0.2355, 0.6945], ["O", 0.8801, 0.7819, 0.689], ["B", 0.0607, 0.7479, 0.7935], ["O", 0.8516, 0.9753, 0.3242], ["O", 0.2959, 0.0491, 0.5778], ["O", 0.6488, 0.7171, 0.7123], ["O", 0.7356, 0.9787, 0.7692], ["O", 0.724, 0.762, 0.3646], ["B", 0.8437, 0.4403, 0.6551], ["La", 0.9967, 0.4426, 0.7781], ["B", 0.1954, 0.4035, 0.8433], ["O", 0.1343, 0.88, 0.4262], ["La", 0.5713, 0.1451, 0.4813], ["La", 0.1225, 0.9631, 0.7026], ["O", 0.4828, 0.5114, 0.8181], ["O", 0.8384, 0.4896, 0.3122], ["B", 0.1534, 0.7658, 0.2503], ["B", 0.2282, 0.9977, 0.4511], ["La", 0.7375, 0.0256, 0.2567], ["O", 0.894, 0.358, 0.2568], ["B", 0.1896, 0.574, 0.2508], ["O", 0.6626, 0.9288, 0.3763], ["O", 0.5271, 0.8287, 0.6929], ["O", 0.3369, 0.2592, 0.3367], ["O", 0.0639, 0.8076, 0.2486], ["O", 0.1712, 0.0572, 0.4819], ["B", 0.0017, 0.1579, 0.6803], ["O", 0.9366, 0.2254, 0.661], ["La", 0.5696, 0.3942, 0.5885], ["B", 0.3899, 0.3533, 0.6857], ["O", 0.6808, 0.5701, 0.461], ["B", 0.1969, 0.6836, 0.6813], ["O", 0.6135, 0.5762, 0.274], ["B", 0.2968, 0.811, 0.8056], ["O", 0.5542, 0.3483, 0.5004], ["B", 0.1755, 0.9302, 0.588], ["B", 0.418, 0.4246, 0.8576], ["O", 0.3976, 0.9306, 0.6138], ["B", 0.5215, 0.5697, 0.3018], ["O", 0.7275, 0.8783, 0.6471], ["O", 0.7913, 0.7132, 0.7726], ["B", 0.0392, 0.9926, 0.5002], ["B", 0.7505, 0.8896, 0.3557], ["O", 0.9524, 0.72, 0.3793], ["O", 0.6915, 0.4825, 0.7865], ["O", 0.8676, 0.3796, 0.6967], ["O", 0.3383, 0.9443, 0.8168], ["B", 0.6888, 0.0627, 0.3744], ["O", 0.3655, 0.4941, 0.5634], ["O", 0.7088, 0.1302, 0.3303], ["O", 0.2895, 0.3919, 0.8719], ["O", 0.121, 0.1877, 0.6617], ["La", 0.8353, 0.7792, 0.5953], ["O", 0.4359, 0.564, 0.3334], ["La", 0.8555, 0.727, 0.2964], ["La", 0.2276, 0.3235, 0.4889], ["B", 0.449, 0.2171, 0.7403], ["O", 0.003, 0.0925, 0.5101], ["B", 0.6812, 0.354, 0.7902], ["O", 0.5395, 0.9467, 0.5248], ["O", 0.1127, 0.0442, 0.2363], ["O", 0.8919, 0.3941, 0.5335], ["B", 0.4129, 0.0494, 0.5897], ["H", 0.8776, 0.5241, 0.1953], ["H", 0.7134, 0.7791, 0.2151], ["H", 0.1029, 0.9493, 0.2393], ["H", 0.0511, 0.0382, 0.2103], ["H", 0.4368, 0.319, 0.9111], ["H", 0.2617, 0.9593, 0.8134], ["H", 0.0487, 0.3168, 0.8962], ["H", 0.5624, 0.5052, 0.8071]]}, "structure_after_r2scan": {"lattice_angstrom": [[11.424, 0.0, 0.0], [-5.712, 9.894, 0.0], [0.0, 0.0, 26.57]], "sites_fractional": [["W", 0.1607, 0.5758, 0.0551], ["Se", 0.8267, 0.2425, 0.9924], ["Se", 0.826, 0.2416, 0.1186], ["W", 0.3266, 0.9089, 0.0549], ["Se", 0.9932, 0.5752, 0.9924], ["Se", 0.9938, 0.5764, 0.1172], ["W", 0.1601, 0.0752, 0.0551], ["Se", 0.8266, 0.742, 0.9919], ["Se", 0.8267, 0.7416, 0.1179], ["W", 0.3269, 0.4091, 0.0551], ["Se", 0.9936, 0.076, 0.9924], ["Se", 0.9933, 0.0754, 0.1178], ["W", 0.4933, 0.7419, 0.055], ["Se", 0.1599, 0.4089, 0.9926], ["Se", 0.1606, 0.4093, 0.1183], ["W", 0.4937, 0.2422, 0.055], ["Se", 0.1601, 0.909, 0.9919], ["Se", 0.1602, 0.9088, 0.118], ["W", 0.66, 0.5752, 0.0549], ["Se", 0.3267, 0.242, 0.9924], ["Se", 0.3268, 0.242, 0.118], ["W", 0.827, 0.9084, 0.0549], ["Se", 0.4933, 0.5753, 0.992], ["Se", 0.4936, 0.5756, 0.1181], ["W", 0.66, 0.0758, 0.055], ["Se", 0.3268, 0.7421, 0.992], ["Se", 0.3272, 0.7427, 0.1177], ["W", 0.8258, 0.4082, 0.0553], ["Se", 0.4934, 0.0755, 0.9921], ["Se", 0.4929, 0.0751, 0.118], ["W", 0.9935, 0.743, 0.0548], ["Se", 0.6604, 0.4087, 0.992], ["Se", 0.659, 0.4085, 0.1181], ["W", 0.9932, 0.2425, 0.0555], ["Se", 0.6602, 0.9089, 0.9922], ["Se", 0.6608, 0.9093, 0.1175], ["La", 0.8394, 0.3598, 0.3754], ["O", 0.1734, 0.8367, 0.5828], ["O", 0.1486, 0.4487, 0.2529], ["B", 0.7871, 0.7759, 0.7267], ["B", 0.3689, 0.3496, 0.3815], ["O", 0.6014, 0.6368, 0.5837], ["O", 0.1767, 0.8137, 0.6963], ["O", 0.8431, 0.1787, 0.5384], ["O", 0.9633, 0.8759, 0.5119], ["B", 0.8141, 0.6442, 0.7869], ["O", 0.53, 0.8902, 0.2347], ["O", 0.5385, 0.1717, 0.5799], ["O", 0.4077, 0.3294, 0.6474], ["B", 0.049, 0.2847, 0.4012], ["O", 0.8481, 0.2331, 0.7499], ["B", 0.5077, 0.8275, 0.521], ["B", 0.0955, 0.4869, 0.4451], ["O", 0.2176, 0.4866, 0.7977], ["O", 0.0876, 0.9595, 0.3437], ["B", 0.8764, 0.4748, 0.2624], ["B", 0.397, 0.8089, 0.2377], ["O", 0.0738, 0.9625, 0.6133], ["O", 0.1789, 0.6008, 0.7096], ["O", 0.9855, 0.2181, 0.2468], ["B", 0.6455, 0.4522, 0.4665], ["O", 0.2246, 0.5283, 0.4565], ["O", 0.3074, 0.8587, 0.236], ["O", 0.4244, 0.3545, 0.7369], ["O", 0.4047, 0.4156, 0.4228], ["O", 0.3568, 0.485, 0.688], ["O", 0.2519, 0.7166, 0.6332], ["La", 0.9272, 0.6761, 0.4619], ["B", 0.8983, 0.5057, 0.5691], ["O", 0.7904, 0.9571, 0.555], ["O", 0.0674, 0.3624, 0.554], ["O", 0.1222, 0.6411, 0.2558], ["B", 0.6446, 0.844, 0.6851], ["O", 0.3828, 0.126, 0.7265], ["La", 0.5527, 0.6708, 0.4159], ["O", 0.1285, 0.2312, 0.41], ["B", 0.0138, 0.3471, 0.2507], ["La", 0.1042, 0.1602, 0.3163], ["O", 0.9414, 0.6594, 0.7931], ["O", 0.0065, 0.2966, 0.355], ["O", 0.5733, 0.2813, 0.7718], ["O", 0.7072, 0.171, 0.6767], ["B", 0.9364, 0.3167, 0.5433], ["La", 0.1814, 0.4535, 0.632], ["O", 0.9489, 0.1027, 0.729], ["B", 0.2732, 0.8332, 0.6099], ["O", 0.0104, 0.3377, 0.4428], ["La", 0.5602, 0.0525, 0.7489], ["O", 0.9431, 0.4994, 0.618], ["O", 0.3397, 0.6675, 0.2421], ["B", 0.8402, 0.1049, 0.753], ["O", 0.4789, 0.376, 0.8731], ["B", 0.8763, 0.075, 0.5349], ["O", 0.3593, 0.0759, 0.448], ["O", 0.4004, 0.8238, 0.7897], ["O", 0.715, 0.4014, 0.4398], ["La", 0.4134, 0.647, 0.7505], ["B", 0.4828, 0.6333, 0.5717], ["O", 0.7484, 0.5011, 0.6506], ["O", 0.4869, 0.7599, 0.5682], ["B", 0.0664, 0.8692, 0.3796], ["O", 0.1667, 0.7481, 0.8081], ["O", 0.6895, 0.1365, 0.4159], ["O", 0.0692, 0.3859, 0.863], ["O", 0.0268, 0.5508, 0.4344], ["O", 0.0917, 0.9062, 0.7873], ["La", 0.6419, 0.0146, 0.6056], ["O", 0.8567, 0.5455, 0.2238], ["O", 0.8626, 0.5946, 0.5532], ["O", 0.5112, 0.7643, 0.4796], ["O", 0.7855, 0.3796, 0.8145], ["O", 0.8071, 0.869, 0.2325], ["B", 0.8352, 0.2666, 0.696], ["O", 0.8871, 0.8145, 0.6933], ["B", 0.0683, 0.7832, 0.7955], ["O", 0.8623, 0.9965, 0.3228], ["O", 0.2983, 0.0775, 0.5807], ["O", 0.6548, 0.7482, 0.7154], ["O", 0.731, 0.0022, 0.772], ["O", 0.749, 0.7826, 0.3642], ["B", 0.8473, 0.4733, 0.6566], ["La", 0.9986, 0.4744, 0.7798], ["B", 0.1977, 0.4293, 0.8431], ["O", 0.133, 0.9013, 0.4271], ["La", 0.5674, 0.1609, 0.4809], ["La", 0.128, 0.9986, 0.7052], ["O", 0.4906, 0.5478, 0.8218], ["O", 0.8447, 0.4975, 0.3087], ["B", 0.1709, 0.7794, 0.2459], ["B", 0.2267, 0.0196, 0.4517], ["La", 0.75, 0.0392, 0.2535], ["O", 0.907, 0.3734, 0.2517], ["B", 0.2048, 0.5864, 0.2507], ["O", 0.6757, 0.9385, 0.3787], ["O", 0.5352, 0.8606, 0.6925], ["O", 0.3436, 0.2891, 0.3402], ["O", 0.083, 0.8233, 0.2462], ["O", 0.1694, 0.0746, 0.4845], ["B", 0.0113, 0.1947, 0.6892], ["O", 0.9533, 0.2681, 0.6696], ["La", 0.5711, 0.4122, 0.5905], ["B", 0.393, 0.3858, 0.6892], ["O", 0.6834, 0.5862, 0.4595], ["B", 0.1973, 0.7126, 0.6832], ["O", 0.6289, 0.5999, 0.2709], ["B", 0.3037, 0.8475, 0.8065], ["O", 0.5537, 0.3693, 0.5023], ["B", 0.1757, 0.96, 0.5903], ["B", 0.4177, 0.4433, 0.8551], ["O", 0.3951, 0.9543, 0.616], ["B", 0.5392, 0.5951, 0.2996], ["O", 0.7378, 0.9072, 0.6492], ["O", 0.7987, 0.7515, 0.7772], ["B", 0.0374, 0.008, 0.5025], ["B", 0.7675, 0.9074, 0.355], ["O", 0.9686, 0.7359, 0.3759], ["O", 0.6984, 0.52, 0.7882], ["O", 0.8636, 0.4098, 0.6992], ["O", 0.3459, 0.9795, 0.8203], ["B", 0.6879, 0.0677, 0.3736], ["O", 0.3635, 0.5127, 0.5667], ["O", 0.709, 0.1303, 0.3285], ["O", 0.2893, 0.4093, 0.8699], ["O", 0.1284, 0.2165, 0.6709], ["La", 0.8376, 0.7957, 0.5985], ["O", 0.4581, 0.5929, 0.3326], ["La", 0.8753, 0.741, 0.2929], ["La", 0.222, 0.3437, 0.4911], ["B", 0.4563, 0.2535, 0.7434], ["O", 0.9981, 0.1053, 0.5125], ["B", 0.6884, 0.3918, 0.793], ["O", 0.5304, 0.957, 0.5241], ["O", 0.1288, 0.0619, 0.2356], ["O", 0.8794, 0.3986, 0.5381], ["B", 0.4137, 0.0733, 0.5914], ["H", 0.9109, 0.5544, 0.1943], ["H", 0.7331, 0.7952, 0.2148], ["H", 0.1216, 0.9687, 0.2379], ["H", 0.0628, 0.0536, 0.211], ["H", 0.4233, 0.3045, 0.8962], ["H", 0.2697, 0.9952, 0.8181], ["H", 0.0513, 0.3468, 0.8962], ["H", 0.5712, 0.5442, 0.8102]]}, "definitions": "The barrier for holes is the channel's valence edge less the insulator's, and that for electrons is the insulator's conduction edge less the channel's. By our own rule, the glass's valence edge passes over one filled level for every 20 anions, which in oxides usually puts it 0.2 to 0.7 eV under the highest, and with nitrogen can put it further. Its conduction edge passes over up to as many empty levels that are spread over fewer than ten atoms.", "run_times": ["r²SCAN and HSE06 on the channel in our DFT code, 2 runs (3 to 12 atoms): 24 to 45 s each on 16 vCPUs (AMD EPYC, Intel Xeon).", "melt, quench and vibrations of the glass with PET-MAD, 6 runs (115 atoms): 2,564 to 2,788 s each on 4 vCPUs (AMD EPYC).", "r²SCAN relaxation of the glass in our DFT code, 6 runs (115 atoms): 233 to 749 s each on 16 vCPUs (AMD EPYC).", "levels of the glass in our DFT code, once with HSE06 and twice with dielectric-dependent PBE0, 6 runs (115 atoms): 263 to 948 s each on 16 vCPUs (AMD EPYC, Intel Xeon).", "melt and quench of the film with PET-MAD, 16 runs (147 atoms): 2,411 to 3,089 s each on 4 vCPUs (AMD EPYC).", "relaxation of the sheet on the film with PET-MAD and D3, 16 runs (183 atoms): 415 to 739 s each on 4 vCPUs (AMD EPYC).", "r²SCAN+rVV10 relaxation of the stack in our DFT code, 16 runs (183 atoms): 76 to 324 s each on 16 vCPUs (AMD EPYC, Intel Xeon)."]}